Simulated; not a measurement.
{"formula": "Ga4AlSb5", "space_group": "R3m", "property": "electric field gradients and quadrupole couplings", "method": {"name": "r²SCAN+rVV10", "program": "dft", "known_error": "In our tests on 74 crystals, 83 quadrupole couplings of various elements lay typically 10% from the measured ones, and within 25% four times in five, though small ones can be far off."}, "notes": ["The gradients are for atoms at rest. Vzz is the tensor's principal value of largest size. A coupling is the size of eQVzz/h, for the isotope's tabulated quadrupole moment Q (Stone, IAEA, INDC(NDS)-0833, 2021). A site's number counts its element's sites in the structure's order.", "Spin–orbit coupling is left out, which can move the gradients at and beside Sb. In our tests it moved some heavy elements' by next to nothing, and Bi's in Bi₂Se₃ by over half.", "The remaining notes are on the crystal's structure and ground state.", "Without spin–orbit coupling, a narrow gap in r²SCAN+rVV10 of a compound of Sb, Te, Hg or Tl can be too wide as well as too narrow.", "With spin–orbit coupling a gap in r²SCAN+rVV10 is usually too narrow, so it needn't be nearer the real one than the gap without."], "values": {"sites": {"Ga1": {"Vzz_1e21_V_per_m2": -0.089, "asymmetry": 0.0, "isotope": "69Ga", "quadrupole_coupling_size_MHz": 0.367, "highest_NQR_line_MHz": 0.183}, "Ga2": {"Vzz_1e21_V_per_m2": -0.26, "asymmetry": 0.0, "isotope": "69Ga", "quadrupole_coupling_size_MHz": 1.06, "highest_NQR_line_MHz": 0.528}, "Ga3": {"Vzz_1e21_V_per_m2": 0.31, "asymmetry": 0.0, "isotope": "69Ga", "quadrupole_coupling_size_MHz": 1.26, "highest_NQR_line_MHz": 0.631}, "Ga4": {"Vzz_1e21_V_per_m2": -0.053, "asymmetry": 0.0, "isotope": "69Ga", "quadrupole_coupling_size_MHz": 0.218, "highest_NQR_line_MHz": 0.109}, "Al": {"Vzz_1e21_V_per_m2": 0.071, "asymmetry": 0.0, "isotope": "27Al", "quadrupole_coupling_size_MHz": 0.252, "highest_NQR_line_MHz": 0.076}, "Sb1": {"Vzz_1e21_V_per_m2": -0.38, "asymmetry": 0.0, "Vzz_axis": "along c (towards a neighbouring Ga)", "isotope": "121Sb", "quadrupole_coupling_size_MHz": 4.97, "highest_NQR_line_MHz": 1.49}, "Sb2": {"Vzz_1e21_V_per_m2": -0.51, "asymmetry": 0.0, "Vzz_axis": "along c (towards a neighbouring Ga)", "isotope": "121Sb", "quadrupole_coupling_size_MHz": 6.71, "highest_NQR_line_MHz": 2.01}, "Sb3": {"Vzz_1e21_V_per_m2": 6.94, "asymmetry": 0.0, "Vzz_axis": "along c (towards a neighbouring Ga)", "isotope": "121Sb", "quadrupole_coupling_size_MHz": 91.1, "highest_NQR_line_MHz": 27.3}, "Sb4": {"Vzz_1e21_V_per_m2": -0.41, "asymmetry": 0.0, "Vzz_axis": "along c (towards a neighbouring Ga)", "isotope": "121Sb", "quadrupole_coupling_size_MHz": 5.42, "highest_NQR_line_MHz": 1.63}, "Sb5": {"Vzz_1e21_V_per_m2": -5.69, "asymmetry": 0.0, "Vzz_axis": "along c (towards a neighbouring Al)", "isotope": "121Sb", "quadrupole_coupling_size_MHz": 74.8, "highest_NQR_line_MHz": 22.4}}}, "structure": {"cell": {"a": 4.324, "c": 52.97}, "sites": [["Ga", "3a", 0, 0, 0], ["Ga", "3a", 0, 0, 0.2004], ["Ga", "3a", 0, 0, 0.3998], ["Ga", "3a", 0, 0, 0.6002], ["Al", "3a", 0, 0, 0.8], ["Sb", "3a", 0, 0, 0.0499], ["Sb", "3a", 0, 0, 0.2503], ["Sb", "3a", 0, 0, 0.4498], ["Sb", "3a", 0, 0, 0.6501], ["Sb", "3a", 0, 0, 0.8504]], "relaxed_in": "r²SCAN+rVV10", "starting_structure": "a guess, made by putting other elements into another crystal's structure, and relaxing or resizing it with learned potentials"}, "ground_state": {"method": "r²SCAN+rVV10", "program": "dft", "energy_above_hull_meV_per_atom": 1, "magnetic_order": "none"}, "notes_on_the_results": {"notes": ["By Löwdin's projections, Sb2's p orbital along the axis of Vzz holds 1.12 electrons, and the two across it 1.12 each on average; Sb3's p orbital along the axis of Vzz holds 1.15 electrons, and the two across it 1.21 each on average; Sb5's p orbital along the axis of Vzz holds 1.18 electrons, and the two across it 1.12 each on average. These counts move charge from anions to cations, so they compare only between sites with like neighbours, and to about 0.03 electron. So small an imbalance says little about the gradient."]}, "run_times": {"this_property": ["r²SCAN+rVV10 single point with electric field gradients (10 atoms, 169 k-points): 24 s on 4 vCPUs (AMD EPYC).", "r²SCAN+rVV10 single point (10 atoms, 169 k-points): 32 s on 4 vCPUs (AMD EPYC).", "Together these used 3.7 vCPU-minutes."]}}